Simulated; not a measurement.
{"property": "adsorption energy", "adsorbate": "MoCl5", "adsorbate_name": "molybdenum pentachloride", "adsorbate_formula": "Cl5Mo", "surface": "bare bixbyite Y₂O₃(111)", "series": ["Adsorption of compounds of Mo on bare bixbyite Y₂O₃(111), changing the ligands", "Adsorption of the compounds MCl5 on bare bixbyite Y₂O₃(111), changing the central atom M", "Adsorption of MoCl5 on bare oxides, changing the oxide", "Adsorption of MoCl5 on bixbyite Y₂O₃(111), changing how the surface is ended"], "definition": "The energy of the slab with one adsorbate, less those of the relaxed clean slab and the free adsorbate, so that a negative one means binding. It has no zero-point, thermal or spin–orbit term.", "method": "Plane-wave PAW DFT, with a dipole correction and Gaussian smearing of 0.01 eV, extrapolated to none. r²SCAN+rVV10 relaxed the slabs at a cutoff of 570 eV with the Γ point. rev-vdW-DF2, RPBE-D3, HSE06-D3 and ωB97M-V are self-consistent single points on those structures, at 510 eV (570 for ωB97M-V). D3 is the dftd3 library's, with zero damping for RPBE and Becke–Johnson damping for HSE06. The free adsorbate is in a box, at Γ. The DFT code's cutoffs are the middle of a smooth edge, and its single points have its search for lower electronic states. Its runs with the adsorbate are spin-polarised, with the total moment held.", "slab": "The slab was cut from the bulk crystal, with 3 trilayers, of which the lowest is held. Its back is bare and relaxed. Its cell has 72 O and 48 Y, and one adsorbate on one side, which is 0.52 per nm².", "search": "The learned potential PET-MAD with D3 and another learned potential proposed poses from 208 starts and 48 further moves. DFT took a few steps in 12 trials, and went on to relax 4. The search was for the whole molecule, and didn't look for its reactions, whose products may lie much lower. Starts were put in contact, so a barrier may lie between the gas and a structure here.", "known_errors": "Against 25 measured energies of small molecules on bare MgO, TiO₂ and ZnO, r²SCAN+rVV10 passed our check. It missed them by 0.12 eV on average (20% of their mean), always binding too strongly, and changes between like cases by 0.08 eV (23%). The other methods' errors in the energies were 9% in rev-vdW-DF2, 17% in RPBE-D3, 24% in HSE06-D3 and 19% in ωB97M-V. None of those adsorbates had Cl or Mo, so this case counts as unchecked. In 76 adsorptions of molecules on silicon and, less often, its oxide and nitride, mostly weak ones, the mean differences from our values corrected to CCSD(T) were 8% (0.05 eV) for r²SCAN+rVV10, 10% for rev-vdW-DF2, 12% for ωB97M-V, 15% for RPBE-D3 and 17% for HSE06-D3. In 70 random cases, two searches that were at least as thorough as this one differed by over 0.05 eV in five (by up to 1.2 eV, or about 50%), and in a sixth only one of them found a minimum with the molecule whole. So a lower structure is missed in a few per cent or more. In 25 cases, 1.3 to 2 times the area moved the energy by 0.02 eV on average (1%), and 0.19 at most. In 27 cases on nine crystalline faces, a slab half as thick again moved it by 0.01 eV on average (1%) and 0.08 at most, but on rutile TiO₂(110) the thickness moved it by up to 0.3 eV (12%).", "adsorption_energy_eV": {"r²SCAN+rVV10": -4.29, "rev-vdW-DF2": -3.8, "RPBE-D3": -3.82, "HSE06-D3": -4.52, "ωB97M-V": -4.46}, "agreement": "The 5 functionals agree on the sign. They span 0.72 eV, or 17% of r²SCAN+rVV10's value.", "lower_product_from_another_start": {"about": "So in r²SCAN+rVV10 the whole adsorbate is at best metastable. The barrier to this wasn't calculated and may be high, and other products may lie lower.", "binding": "It is split into Cl4Mo (bonded to the surface's O and Y) and Cl (bonded to the surface's Y). Within the adsorbate 1 Mo–Cl bond opened. Within the slab 1 Y–O bond opened.", "energy_from_the_same_zero_eV": {"r²SCAN+rVV10": -4.59, "rev-vdW-DF2": -4.11, "RPBE-D3": -4.37, "HSE06-D3": -4.96, "ωB97M-V": -4.84}}, "log10_of_the_desorption_rate_per_s": {"about": "Only an estimate, which takes the binding energy for the barrier. Its prefactor of 1e16 per second is assumed, and could be off by two or three powers of ten. Each 0.1 eV of error in the energy is about another, and r²SCAN+rVV10 mostly binds too strongly, so the true rate is probably higher, and may lie outside the range. A reaction may come first.", "150 °C": {"r²SCAN+rVV10": -35, "range_over_the_functionals": [-38, -29]}, "300 °C": {"r²SCAN+rVV10": -22, "range_over_the_functionals": [-24, -17]}}, "in_r²SCAN+rVV10": {"geometry": {"about": "A bond here is a distance within 0.4 Å of the sum of two covalent radii, or 0.3 Å with H.", "binding": "Its Mo is bonded to 1 O of the surface; 2 of its Cl are each bonded to 2 Y of the surface; 1 of its Cl is bonded to 1 Y of the surface.", "bonds_to_the_surface": {"adsorbate Mo (which had bonds to 5 Cl) to surface O (which had bonds to 3 Y)": {"ang": [1.8], "bond_index_ICOBI": [1.27]}, "adsorbate Cl (which had bonds to 1 Mo) to surface Y (which had bonds to 5 O)": {"ang": [2.86, 2.9, 3.1, 3.12, 3.28], "bond_index_ICOBI": [0.28, 0.28, 0.18, 0.19, 0.13]}}, "height_of_its_lowest_Cl_over_the_outermost_O_ang": 1.0, "its_most_changed_bonds_free_and_adsorbed_ang": {"Mo–Cl": [[2.306, 2.654], [2.222, 2.454], [2.235, 2.419], [2.235, 2.292]]}, "largest_move_in_the_slab_but_for_H_ang": {"O": 0.61}, "shortest_distance_to_its_periodic_images_ang": 10.56}, "parts_of_the_energy_eV": {"straining_the_slab": 2.1, "straining_the_adsorbate": 1.92, "joining_the_two_in_those_shapes": -8.31}, "rVV10's_term_within_the_whole_eV": -0.55, "bader_charges_e": {"net_on_the_adsorbate's_atoms": -0.64, "at_its_closest_bonds_before_and_after": {"adsorbate Mo (which had bonds to 5 Cl)": [2.08, 2.23], "surface O (which had bonds to 3 Y)": [-1.46, -1.12], "adsorbate Cl (which had bonds to 1 Mo)": [-0.46, -0.72], "surface Y (which had bonds to 5 O)": [2.17, 2.17]}}, "dipole_of_the_free_adsorbate_debye": 0.6, "shift_of_the_vacuum_level_on_adsorption_eV": 0.67, "moments_muB": {"free_adsorbate": 1.0, "clean_slab": 0.0, "slab_with_the_adsorbate": 1.0, "of_which_on_the_adsorbate_by_hirshfeld": 1.03}, "vibrations": {"about": "Harmonic and unscaled. The slab is fixed but for atoms bonded to the adsorbate (unless 6.5 or more times as heavy as their partner), so some modes are partly the slab's. The zero-point change is with all of it fixed. The adsorbed list has only modes with over 12% of their kinetic energy on the adsorbate, so it may lack the Mo–O stretching against the surface, in which mostly the slab's lighter atom moves. Modes against the surface are rough, and those under 100 cm⁻¹ aren't listed.", "free_per_cm": [442, 415, 394, 383, 321, 184, 177, 175, 147, 123], "adsorbed_per_cm": [736, 402, 383, 364, 329, 291, 272, 253, 236, 207, 205, 203, 197, 186, 182, 175, 170, 160, 158, 147, 139, 125, 122], "change_of_zero_point_energy_on_adsorption_eV": 0.02}, "other_relaxed_structures": [{"binding": "Its Mo is bonded to 1 O of the surface; 2 of its Cl are each bonded to 1 Y of the surface.", "closest_bonds": ["adsorbate Mo (which had bonds to 5 Cl) to surface O (which had bonds to 3 Y), 1.81 Å", "adsorbate Cl (which had bonds to 1 Mo) to surface Y (which had bonds to 5 O), 2.73 Å"], "energy_from_the_same_zero_eV": -4.17}], "structure": {"about": "In Å, from the slab's nearest atom, with z along the outward normal.", "cell_ang": [[14.966, 0.0, 0.0], [-7.483, 12.961, 0.0], [0.0, 0.0, 29.0]], "adsorbate": ["Mo 0.37 0.45 1.71", "Cl -1.78 1.57 1.75", "Cl 1.37 2.77 0.90", "Cl -0.34 -1.51 2.58", "Cl 2.67 -0.28 1.29", "Cl 0.92 1.32 3.75"], "nearest_atoms_of_the_slab": ["O 0.00 0.00 0.00", "Y 1.70 1.02 -1.35", "Y -2.01 1.06 -1.10", "O -0.17 2.32 -1.61", "Y 0.02 4.59 -1.25", "Y 3.70 -2.51 -0.88", "O 2.09 -1.10 -1.84", "O 3.60 1.94 -1.59", "O 1.83 -3.36 -0.11", "O -3.75 -0.21 -0.60", "O 2.17 5.33 -1.48", "O -1.71 -2.99 -0.45", "Y 4.04 4.14 -1.32"]}}, "orbital_levels_from_the_vacuum_eV": {"about": "A thin slab's edges differ from a thick crystal's, and may be those of either face. An empty level within 1.2 eV of the vacuum is left out.", "r²SCAN+rVV10": {"clean_slab_over_the_whole_zone": {"highest_filled": -5.7, "lowest_empty": -2.19}, "free_adsorbate": {"highest_filled": -6.44, "lowest_empty": -5.95}, "with_the_adsorbate_on_the_mesh": {"highest_filled": -6.37, "lowest_empty": -5.58, "shares_of_those_on_the_adsorbate": [0.0, 0.8]}}, "HSE06": {"clean_slab_over_the_whole_zone": {"highest_filled": -6.37, "lowest_empty": -1.99}, "free_adsorbate": {"highest_filled": -7.36, "lowest_empty": -5.7}, "with_the_adsorbate_on_the_mesh": {"highest_filled": -7.02, "lowest_empty": -5.29, "shares_of_those_on_the_adsorbate": [0.0, 0.81]}}}, "runs_below": "They are those on the slab with its adsorbate, and any that ran out of memory. The references' had like inputs, and are left out with their warnings. The first steps were stopped after six on purpose, which the DFT code can call a failure.", "run_times": ["relaxations with a learned potential, and not DFT (126 atoms): 29 s on one shared H100.", "search for poses with the learned potential PET-MAD-S 1.6.0 and D3 (126 atoms): 826 s on 16 vCPUs (Intel Xeon).", "r²SCAN+rVV10 first steps from several poses in the DFT code, 4 runs (126 atoms): 154 to 914 s each on 16 vCPUs (Intel Xeon).", "r²SCAN+rVV10 relaxation, 4 runs (126 atoms): 161 to 358 s each on 16 vCPUs (AMD EPYC, Intel Xeon).", "r²SCAN+rVV10 forces at displaced structures, for vibrations, in the DFT code (126 atoms): 4,252 s on 16 vCPUs (Intel Xeon).", "r²SCAN+rVV10 single point, 3 runs (126 atoms): 374 to 568 s each on 16 vCPUs (AMD EPYC, Intel Xeon).", "rev-vdW-DF2 and RPBE single points, 2 runs (126 atoms): 206 to 417 s each on 16 vCPUs (AMD EPYC, Intel Xeon).", "HSE06 single point, 2 runs (126 atoms): 1,080 to 1,277 s each on 16 vCPUs (AMD EPYC).", "run in the DFT code that needed more memory, 2 runs: 2,218 to 5,515 s each on 16 vCPUs (Intel Xeon).", "ωB97M-V single point, 2 runs (126 atoms): 3,175 to 3,522 s each on 32 vCPUs (Intel Xeon)."]}